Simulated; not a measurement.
{"film": "amorphous InGaZnO₄ of low density (5.24 g/cm³)", "defect": "one added H", "method": "Plane-wave PAW DFT in VASP 6.6.1, with the potentials In_d, Ga_d_GW, Zn, O and H, at 450 eV, in a periodic amorphous cell of about 72 metal atoms, made self-consistent at the one k-point (¼, ¼, ¼). Each run begins with a rough one in PBEsol, which in a charged cell gives a BRMIX warning, as it starts from neutral atoms. Every run is a single point at a structure that r²SCAN relaxed in our DFT code, in a cell that a learned potential had quenched. A defect's structure is a minimum from a search about one site. It needn't be the lowest there, nor its charge the stable one. The cell has one defect for about 100 O, and a uniform background cancels any charge. Its O are matched to the perfect film's by the least movement, which also names any vacant site, and a distance from the defect is from the nearest of that site and its H. r²SCAN and LAK are meta-GGAs, and HSE06 is a screened hybrid. A quadrupole coupling, as NMR sees it, is C_Q = eQV_zz/h, where V_zz is the largest principal value in size of the electric field gradient at the nucleus, with the atoms at rest and no spin. η is that tensor's asymmetry, from 0 to 1, and near 1 the sign of C_Q means little. Q is 2.85783 for ²H, −25.58 for ¹⁷O, 772 for ¹¹⁵In, 107 for ⁷¹Ga and 122 for ⁶⁷Zn, in mb (Pyykkö, Mol. Phys. 116, 1328, 2018), the last good to 8%. The cores are frozen, so their polarisation is left out. The atoms described are any H, any hydroxyl's O, the nearest metal to any H on metal and, where electrons are trapped, the nearby metal or pair of metals whose spheres gain most s electrons in r²SCAN. Beside an H, those must also match the metals that hold the electrons in our DFT code. If that leaves no O or no metal, the most changed one is added, which is that within 4 Å whose 1s level the defect moves most, up or down. In, Ga and Zn count as bonded to O within 2.65, 2.35 and 2.5 Å, and to H within 2.45, 2.2 and 2.25, and H to O within 1.3.", "film's_making": "The film is modelled by 8 cubic, periodic and stoichiometric cells of 168 atoms, with no surface and no hydrogen of their own. A learned potential cooled each from a melt, at 10 K/ps from 1,900 to 700 K, in a swollen box that it then released, which left it less dense, with wider voids. r²SCAN relaxed the cells to zero pressure, though a cube keeps a shear stress of about 1 GPa, and aged them: it put a vacancy (neutral, and +2) or a proton at each O, or a hydride beside each metal atom, relaxed, undid that and relaxed again, and kept any form that was over 0.04 eV lower with no O–O or metal–metal bond. A wider search can still find lower ones. A sputtered or ALD film isn't made so, and its structure may differ.", "known_errors": "Against PySCF's r²SCAN with all electrons in 11 small molecules, the gradients at In, Ga and Zn were on average 10 to 12% too small with the usual potentials, and 2 to 4% with semicore ones, which free the next s and p shells. With either they were about 4% too small at O, and 3% too large at H. In four cells of amorphous InGaZnO₄, semicore potentials raised In's by 10%, Ga's by 9% and Zn's by 4%. No value here is corrected for that. In five defects' cells with the usual potentials, a cutoff of 600 eV or four k-points moved an element's in r²SCAN by under 1% on average. No larger cell was tried, and no second code has repeated a film.", "lab_check": "Against seven measured couplings of Zn, Ga and O in crystalline oxides and hydroxides, r²SCAN's median miss was 20%, which misses our bar of 15%, LAK's 20% and HSE06's 18%. r²SCAN's were 20 to 26% too small at three Ga, 43% at the one Zn, and up to 17% too large at three O. With semicore potentials, which we tried afterwards, its median miss was 18%. We found none at In or H, or in a film.", "series": "Quadrupole couplings: added H atoms in amorphous InGaZnO₄ of low density (5.24 g/cm³)", "cell": {"name": "cell 6, site 94", "atoms_with_no_defect": "In24 Ga24 Zn24 O96", "side_Å": 13.49, "film's_density_g/cm³": 5.24}, "charge": "+1", "hydrogen_is": "a hydroxyl", "atoms_within_4_Å_of_the_defect_or_described_below,_by_their_numbers_in_this_cell,_xyz_in_Å": "H 168: 0.00 0.00 0.00; O 138: 0.79 0.02 -0.59; O 148: -1.47 0.38 0.93; In 14: 2.12 1.48 0.21; In 22: 0.04 -0.53 -2.57; O 95: -1.86 -1.21 -1.81; In 6: -1.38 2.45 0.66; Ga 34: -1.01 0.18 2.88; O 94: 0.60 3.00 0.12; In 4: -3.05 -0.71 0.10; O 108: -0.43 -1.61 2.66; O 146: -0.25 1.49 -3.00; O 75: 0.77 -2.54 -2.14; In 20: -1.01 -3.14 -1.08; O 85: -2.37 -2.65 0.40; O 122: 3.60 0.06 0.72; O 132: -1.14 2.20 2.76; Ga 47: -1.26 -3.01 1.83; O 164: 2.42 1.99 2.21", "nuclei": [{"nucleus": "²H of atom 168", "is": "a hydroxyl's H", "neighbours_(and_how_many_O_each_metal_has)": "nearest O at 0.987 and 1.78 Å; its O has In at 2.13 Å (5 O), In at 2.19 Å (6 O)", "C_Q_MHz": {"r²SCAN": 0.226, "LAK": 0.225, "HSE06": 0.226}, "η": {"r²SCAN": 0.12, "LAK": 0.12, "HSE06": 0.12}}, {"nucleus": "¹⁷O of atom 138", "is": "a hydroxyl's O", "neighbours_(and_how_many_O_each_metal_has)": "In at 2.13 Å (5 O), In at 2.19 Å (6 O); H at 0.987 Å", "from_the_defect_Å": 0.99, "in_the_perfect_film": "In at 2.07 Å (5 O), In at 2.13 Å (6 O), In at 2.15 Å (5 O)", "moved_from_there_Å": 0.69, "in_the_perfect_film_in_r²SCAN": {"C_Q_MHz": 4.72, "η": 0.55}, "C_Q_MHz": {"r²SCAN": 6.65, "LAK": 6.39, "HSE06": 6.84}, "η": {"r²SCAN": 0.57, "LAK": 0.69, "HSE06": 0.53}}, {"nucleus": "¹¹⁵In of atom 6", "is": "the most changed metal within 4 Å", "neighbours": "O at 2.10, 2.12, 2.13, 2.13 and 2.20 Å; nearest metal Ga at 2.91 Å", "from_the_defect_Å": 2.89, "in_the_perfect_film": "O at 2.08, 2.11, 2.14, 2.15 and 2.19 Å; nearest metal Ga at 2.97 Å", "moved_from_there_Å": 0.05, "in_the_perfect_film_in_r²SCAN": {"C_Q_MHz": -231, "η": 0.97}, "C_Q_MHz": {"r²SCAN": 250, "LAK": 247, "HSE06": 265}, "η": {"r²SCAN": 0.84, "LAK": 0.83, "HSE06": 0.85}}], "other_atoms_within_4_Å": {"columns": "the atom (and its neighbours), its distance from the defect in Å, C_Q in MHz in the perfect film in r²SCAN, the same here in r²SCAN, LAK and HSE06, and η here in r²SCAN", "rows": ["O 148 (In2Ga) 1.78 4.80 3.52 3.23 3.74 0.25", "In 14 (5 O) 2.59 269 216 214 228 0.41", "In 22 (6 O) 2.62 145 -103 -103 -107 0.80", "O 95 (In3Ga) 2.87 2.26 2.21 2.07 2.34 0.38", "Ga 34 (5 O) 3.06 -8.1 -9.9 -10.0 -10.4 0.35", "O 94 (In2Ga) 3.06 4.22 4.21 3.94 4.42 0.89", "In 4 (5 O) 3.14 -169 222 218 233 0.88", "O 108 (Ga2Zn) 3.14 4.43 4.29 -4.03 -4.44 0.99", "O 146 (In3) 3.35 5.70 5.78 5.24 6.10 0.45", "O 75 (In4) 3.41 1.81 -2.32 -2.09 -2.46 0.77", "In 20 (5 O) 3.47 -298 -288 -282 -304 0.65", "O 85 (In2Ga) 3.58 2.78 2.85 2.57 3.03 0.32", "O 122 (InGaZn) 3.67 3.96 4.34 3.99 4.51 0.40", "O 132 (In2GaZn) 3.71 -1.97 -1.94 -1.90 -2.05 0.87", "Ga 47 (4 O) 3.74 -18.9 -18.7 -18.6 -19.5 0.74", "O 164 (In2Zn2) 3.84 -1.79 1.67 1.46 1.85 0.95"]}, "run_times": ["r²SCAN ground state, with core levels and field gradients, in VASP, 2 runs (168 to 169 atoms): 800 to 827 s each on 16 vCPUs (AMD EPYC, Intel Xeon).", "LAK ground state, with core levels and field gradients, in VASP (169 atoms): 1,093 s on 16 vCPUs (AMD EPYC).", "HSE06 ground state, with core levels and field gradients, in VASP (169 atoms): 3,215 s on 16 vCPUs (AMD EPYC)."]}